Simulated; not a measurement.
{"property": "capture of carriers at a defect's level", "host": "Hf₀.₅Zr₀.₅O₂ in hafnia's polar orthorhombic form, with Hf and Zr in alternate (001) planes", "formula": "HfZrO4", "space_group": "Pc", "defect": "Sr on a site of Hf next to Y on a site of Hf", "symbol": "Sr_Hf–Y_Hf", "level": "(0/-1)", "series": ["Capture at the levels of Sr_Hf–Y_Hf in Hf₀.₅Zr₀.₅O₂ in hafnia's polar orthorhombic form, with Hf and Zr in alternate (001) planes", "Capture at the (0/-1) level of Sr_Hf in Hf₀.₅Zr₀.₅O₂ in hafnia's polar orthorhombic form, with Hf and Zr in alternate (001) planes, alone and with a neighbouring defect", "Capture at the (0/-1) level of Y_Hf in Hf₀.₅Zr₀.₅O₂ in hafnia's polar orthorhombic form, with Hf and Zr in alternate (001) planes, alone and with a neighbouring defect"], "method": "Every value is calculated by DFT, and not measured, in our plane-wave PAW DFT code. Each is under its method's name: the screened hybrid HSE06; DD-r²SCAN, which is r²SCAN with a share of 1/ε∞ = 0.205 of unscreened exact exchange; the middle-range hybrid HISS; or plain r²SCAN, whose gap is too narrow. The cell has 144 sites, on r²SCAN's lattice, with one mean-value k-point and smooth cutoffs centred on 510 eV (HSE06 and HISS) and 540 eV (DD-r²SCAN and r²SCAN). Each charge's start came from a search of many sites, shapes and spins in r²SCAN and HSE06, on an earlier build. HSE06 relaxed those starts. To find two states that a downhill path joins, one charge's structure is then given the other charge and relaxed. Each method relaxed both states at those spins, and followed each along the line through the minima, with closed shells kept unpolarised. Lower electronic states were searched for at both minima's structures, and not at the other points. The points take a looser SCF tolerance than the default, which moved a test's energy by under 0.2 meV. Where the carrier leaves its orbital on the defect, the difference of the two curves is extended as a straight line. Levels have Kumagai and Oba's correction (Phys. Rev. B 89, 195205), and count from that method's own band edges. The ions beyond the cell are added, as a second vibration that a point charge displaces, to the relaxation energies, Huang–Rhys factors, light, barriers and cross-sections. Cross-sections follow Alkauskas, Yan and Van de Walle (Phys. Rev. B 90, 075202), on each method's anharmonic curves. All take HSE06's electron–phonon coupling with the bands within 26 meV of the edge, uncorrected for the cell's charge, and a point charge's Sommerfeld factor at HSE06's harmonic mean mass. That analysis is by our own code. There is no spin–orbit coupling, dispersion term, vibrational entropy or narrowing of the gap by vibrations.", "lab_check": {"result": "This kind missed most of the marks that were set before it was compared with measurements. Only its levels passed. The figures are HSE06's, mostly for Si, Ge and GaN, and no gate oxide or silicon nitride was checked.", "levels": "Passed in HSE06 and DD-r²SCAN, and missed in the other two. 55 of 57 were found, and missed by 0.13 eV on average (10% of the gap), and by up to 0.67. DD-r²SCAN's missed by 0.13, HISS's by 0.18 and r²SCAN's by 0.28. Differences within a host missed by 0.14 eV, which is 90% of their mean size, though those over 0.2 eV had the right sign in 93% of pairs. The only three in oxides (Ga₂O₃ and ZnO) were all about 0.4 eV too shallow (34 to 71% of their depth). HSE06's gaps of GaN and AlN are 8% too narrow, and the other hybrids' 5 to 16% too wide. Oxides' gaps may be further off.", "relaxation_energies": "Missed. 20 were too large by 0.17 eV on average (53% of the measured mean), as an offset and not a factor, and the other hybrids' were larger still. In GaN about 0.07 eV of that comes from how the measured ones are defined. Changes within a host were good to 28%, and those over 0.1 eV had the right sign in 96% of pairs. Ten phonon energies were 37% too low, largely as they leave out the ions beyond the cell.", "light": "Missed. All 16 energies were too low, by 0.45 eV on average (17%; DD-r²SCAN's missed by 12% and HISS's by 11%) and by up to 1.3 in ZnO, though changes over 0.2 eV within a host all had the right sign. Ten widths in GaN were within 11% on average, but their order was unreliable.", "cross_sections": "Missed badly. 30 of 44 got a value. The 16 that release under three times their relaxation energy were off by a median factor of 10, and by up to 10⁵. The other 14 were off by a median factor of about 6,000, and by up to 10¹⁰ or more, nearly all too low, as were all 7 at attractive centres.", "barriers": "Missed. The cross-sections' own had a value for only 11, which missed by 0.02 eV on average, or as much as their size. Of the 16 classical barriers on the curves, 8 were under 0.1 eV, and the rest were 0.12 to 2.3 eV. So a high barrier or a small cross-section here doesn't show that the real capture is slow."}, "known_error": "A random sample, of 69 levels of 25 defects, was repeated in HSE06 in a cell about twice as large, at one k-point. In gaps over 2 eV the levels moved by 0.3% of the gap on average, the relaxation energies by 1.5% of their mean and the barriers by 5% of theirs. In narrower gaps those were 1.3%, 7% and 27%, the last mostly in a few cases. Cross-sections typically moved under twofold, but at worst by over 10⁵ (in Ge). By the later, fuller set of those repeats, about one in nine distances between the minima, and one in seven Huang–Rhys factors, moved by 10% or more. Searching 26 crossings in all coordinates changed their barriers by about 20% of their mean, and lowered 5 by over 0.1 eV. In a small cell, VASP's HSE06 repeated 172 sums of the two relaxation energies to 0.3% of their mean in the wider gaps, and to 0.5% in the narrower. In one more it ended in another electronic state, and was 55% higher. A barrier that rests on an extended curve is rough. Searching 61 defects again, with three times the random moves, found a lower state at 7 of their 183 stable charges (4%).", "definitions": "Q is the mass-weighted distance along the straight line from the higher charge's minimum (x = 0) to the lower's (x = 1). A charge's relaxation energy is its energy at the other's structure above its own minimum. Its phonon energy is from the cell's curvature along Q about that minimum, and its Huang–Rhys factor counts the phonons in its relaxation. A barrier on the curves is the least classical energy at which the two states meet, with the carrier at its band's edge. Tunnelling or a crossing off the line can make a real activation energy far lower, and a repulsive centre's field adds to it. Marcus's is (released − λ)²/4λ, for the mean relaxation energy λ, where the two are within twofold. A capture is inverted if it releases more than the final charge's relaxation energy. Light's energies are vertical ones, between the level and that band's edge. They're given where they lie in the gap and both charges keep the carrier on the defect, and don't show that it glows. A width is at half height, for a Gaussian. It takes one vibration along the line for all those in the cell, and so is narrower than they would give wherever soft and stiff ones both take part. A cross-section is for direct capture by many phonons alone, into one final structure, and is the coefficient over √(3kT/m), with the density-of-states mass. It leaves out capture through excited or hydrogen-like states, other vibrations, Auger capture and light, so a real one can be far larger. The carrier is taken to be in its band, though many oxides trap holes by themselves. A host's atom between the sites, with an empty site beside it, has sometimes just swung aside by about 1 Å, with its bonds whole. A small v is a vacancy.", "notes_with_values_in_HSE06_unless_they_name_another_method": ["In this host HSE06 traps a hole with no defect, about 0.35 eV from its band's edge. So a defect binds one only by as much as its level is deeper than that.", "Some of these results are doubtful; see the notes after them."], "band_gap_eV": {"HSE06": 5.62, "DD-r²SCAN": 6.33, "HISS": 6.49, "r²SCAN": 4.47}, "level_above_valence_band_eV": {"HSE06": 0.88, "DD-r²SCAN": 1.26, "HISS": 1.38, "r²SCAN": 0.22}, "distance_between_the_minima_u½Å": {"HSE06": 2.81, "DD-r²SCAN": 2.83, "HISS": 2.85, "r²SCAN": 2.62}, "longest_move_of_an_atom_Å": {"HSE06": 0.26, "DD-r²SCAN": 0.24, "HISS": 0.21, "r²SCAN": 0.27}, "part_of_each_relaxation_energy_from_ions_beyond_the_cell_eV": 0.29, "states": [{"charge": 0, "net_spin_μB": 1, "structure_in_HSE06": "One Sr lies on a 7-fold site of Hf, with 8 O at 2.33 to 2.86 Å. Those two atoms are 3.69 Å apart. Of the host's other atoms, these have drawn together: O–O from 2.54 to 1.46 Å.", "relaxation_is_a_rough_one_from_an_extended_curve_in": "HSE06, DD-r²SCAN and r²SCAN", "relaxation_energy_eV": {"HSE06": 1.17, "DD-r²SCAN": 1.27, "HISS": 1.41, "r²SCAN": 0.86}, "phonon_energy_meV": {"HSE06": 33, "DD-r²SCAN": 34, "HISS": 35, "r²SCAN": 29}, "Huang_Rhys_factor": {"HSE06": 30.0, "DD-r²SCAN": 33.0, "HISS": 35.0, "r²SCAN": 23.0}}, {"charge": -1, "net_spin_μB": 0, "structure_in_HSE06": "One Sr lies on a 7-fold site of Hf, with 8 O at 2.33 to 2.99 Å. One Y lies 0.44 Å from a 7-fold site of Hf, with 8 O at 2.10 to 2.59 Å. Those two atoms are 3.70 Å apart. Of the host's other atoms, these have drawn together: O–O from 2.54 to 1.46 Å.", "relaxation_energy_eV": {"HSE06": 1.47, "DD-r²SCAN": 1.49, "HISS": 1.55, "r²SCAN": 1.24}, "phonon_energy_meV": {"HSE06": 35, "DD-r²SCAN": 35, "HISS": 36, "r²SCAN": 33}, "Huang_Rhys_factor": {"HSE06": 38.0, "DD-r²SCAN": 38.0, "HISS": 38.0, "r²SCAN": 32.0}}], "electron_capture": {"reaction": "Sr_Hf–Y_Hf(0) + e⁻ → Sr_Hf–Y_Hf(-1)", "centre": "neutral", "energy_released_eV": {"HSE06": 4.74, "DD-r²SCAN": 5.08, "HISS": 5.12, "r²SCAN": 4.25}, "Marcus's_barrier_eV": {"HSE06": 2.21, "DD-r²SCAN": 2.47, "HISS": 2.24, "r²SCAN": 2.43}, "emitted_light_eV": {"HSE06": 3.27, "DD-r²SCAN": 3.59, "HISS": 3.57, "r²SCAN": 3.01}, "its_width_at_0_K_eV": {"HSE06": 0.62, "DD-r²SCAN": 0.61, "HISS": 0.62, "r²SCAN": 0.6}, "doubts_on_the_cross_section": "In HSE06 the capture releases over three times its relaxation energy, where one vibration gives far too little, and other routes usually take over. The coupling along the line is very weak, as it is where symmetry forbids it, so other vibrations, or a band just past the edge, may carry the capture.", "direct_multiphonon_cross_section_at_300_K_cm²": {"HSE06": "under 1e-24", "DD-r²SCAN": "under 1e-24", "HISS": "under 1e-24", "r²SCAN": "under 1e-24"}, "in_HSE06": {"coupling_eV_per_u½Å": 0.0016, "coupling_taken_at": "Sr_Hf–Y_Hf(0)", "Sommerfeld_factor_at_300_K": 1.0}}, "hole_capture": {"reaction": "Sr_Hf–Y_Hf(-1) + h⁺ → Sr_Hf–Y_Hf(0)", "centre": "attractive", "energy_released_eV": {"HSE06": 0.88, "DD-r²SCAN": 1.26, "HISS": 1.38, "r²SCAN": 0.22}, "barrier_rests_on_an_extended_curve_in": "HSE06, DD-r²SCAN and r²SCAN", "barrier_on_the_curves_eV": {"HSE06": 0.02, "DD-r²SCAN": 0.0, "HISS": 0.0}, "Marcus's_barrier_eV": {"HSE06": 0.04, "DD-r²SCAN": 0.0, "HISS": 0.0, "r²SCAN": 0.17}, "absorbed_light_that_frees_the_carrier_eV": {"HSE06": 2.35, "DD-r²SCAN": 2.74, "HISS": 2.93, "r²SCAN": 1.46}, "doubts_on_the_cross_section": "A value over 1.7e-14 cm² passes what s-wave scattering allows at 300 K, so it only shows that the capture is very fast.", "direct_multiphonon_cross_section_at_300_K_cm²": {"HSE06": 8e-14, "DD-r²SCAN": 1.7e-13, "HISS": 1.7e-13, "r²SCAN": 1.1e-15}, "its_range_among_the_hybrids_in_decades": 0.3, "in_HSE06": {"coupling_eV_per_u½Å": 0.028, "coupling_taken_at": "Sr_Hf–Y_Hf(0)", "Sommerfeld_factor_at_300_K": 9.0, "coefficient_at_300_K_cm³_per_s": 5.9e-07, "cross_section_cm²": {"150 K": 1.6e-13, "450 K": 5.3e-14}, "its_activation_energy_near_300_K_eV": -0.03}}, "agreement_between_methods": {"the_level_lies": {"in the gap's lower half": "HSE06, DD-r²SCAN, HISS and r²SCAN"}, "the_lower_barrier_on_the_curves_is": {"the hole's": "HSE06, DD-r²SCAN, HISS and r²SCAN"}, "the_electron's_capture_is": {"inverted": "HSE06, DD-r²SCAN, HISS and r²SCAN"}, "the_hole's_capture_is": {"not inverted": "HSE06, DD-r²SCAN, HISS and r²SCAN"}, "range_of_λ_among_the_hybrids_as_percent_of_its_mean": 11}, "atoms_in_HSE06": {"orbital_that_takes_the_carrier": "By Löwdin's projections at x = 0.5 and one k-point, which can make like atoms differ, it has 55% on O10 (mostly p), 22% on O13 (mostly p) and 6% on O4 (mostly p), and 5% on the half of the atoms that is furthest from the defect.", "bonds_and_near_distances_that_change_most_Å_from_0_to_-1": ["O10–O13 2.30 → 2.66", "O4–Sr1 2.856 → 2.991", "O10–Zr1 2.107 → 1.975", "O13–Zr3 2.258 → 2.129", "Zr2–O10 2.130 → 2.024", "O14–Zr1 2.142 → 2.228", "Zr2–O15 2.223 → 2.304"], "columns": "atom | place at x = 0, in Å from the defect's middle | move to x = 1, in Å | moments at x = 0 and 1, in μB | Bader charges likewise", "nearest_atoms": ["Sr1 | 1.41 -1.18 -0.14 | 0.01 0.01 0.04 | 0.01 0.00 | 1.62 1.61", "Y1 | -1.41 1.18 0.14 | 0.00 0.01 -0.01 | 0.00 0.00 | 2.26 2.25", "O2 | -1.94 -0.55 -0.94 | -0.01 0.01 0.00 | 0.00 0.00 | -1.39 -1.39", "O3 | 0.58 1.07 -0.89 | 0.00 -0.02 0.00 | 0.00 0.00 | -0.74 -0.74", "O4 | -0.26 0.14 1.77 | -0.15 0.06 0.06 | 0.05 0.00 | -1.37 -1.39", "O5 | 0.05 -2.49 1.24 | -0.02 0.01 0.00 | 0.00 0.00 | -1.37 -1.37", "O6 | -2.73 2.38 -1.37 | -0.01 0.01 0.00 | 0.00 0.00 | -1.39 -1.40", "O7 | 3.36 -0.20 -1.04 | 0.03 -0.02 0.04 | 0.00 0.00 | -1.36 -1.37", "O8 | 0.13 2.40 -1.27 | -0.01 -0.02 -0.01 | 0.00 0.00 | -0.78 -0.79", "O10 | 2.35 -0.16 1.88 | -0.17 -0.14 0.14 | 0.65 0.00 | -0.94 -1.34", "O12 | 2.73 -2.84 -1.44 | 0.00 0.01 0.00 | 0.00 0.00 | -1.39 -1.39", "Zr1 | 1.16 1.47 2.50 | 0.04 -0.13 0.00 | 0.00 0.00 | 2.72 2.71", "Zr2 | 3.90 -1.48 2.49 | -0.06 0.11 -0.03 | -0.01 0.00 | 2.73 2.72", "O14 | -0.05 2.71 3.76 | 0.00 -0.01 0.00 | 0.00 0.00 | -1.39 -1.39", "O15 | 5.45 -2.37 1.17 | 0.00 0.00 -0.02 | 0.00 0.00 | -1.39 -1.39", "Zr3 | 6.47 1.31 2.41 | 0.01 -0.01 -0.02 | 0.01 0.00 | 2.73 2.73"]}, "curves_in_HSE06": {"columns": "x | Q in u½Å | the cell's energy in eV above its own minimum, of Sr_Hf–Y_Hf(0) | of Sr_Hf–Y_Hf(-1). Brackets mark a point that the curve leaves out, as one charge's electrons are changing their state there or before it, and a dash one that wasn't obtained.", "points": ["-1.48 | -4.15 | 2.615 | (7.559)", "-1.10 | -3.10 | 1.412 | 5.454", "-0.74 | -2.07 | 0.612 | 3.685", "-0.38 | -1.06 | 0.154 | 2.282", "0.00 | 0.00 | 0.000 | 1.188", "0.25 | 0.70 | 0.063 | 0.661", "0.50 | 1.41 | 0.242 | 0.291", "1.00 | 2.81 | (0.804) | 0.000", "1.35 | 3.79 | (0.968) | 0.135", "1.73 | 4.88 | – | 0.593", "2.14 | 6.01 | – | 1.394", "2.56 | 7.21 | – | 2.595"]}, "host_crystal": {"primitive_cell_Å": ["0.0000 5.0511 0.0000", "-0.0077 0.0000 5.0781", "5.2654 0.0000 -0.0080"], "supercell_matrix": [[-2, 1, -1], [1, -2, -1], [-1, -2, 1]], "nearest_image_Å": 12.5, "means_over_directions_in_r²SCAN": {"optical_permittivity": 4.88, "static_permittivity": 23.6, "mean_longitudinal_optical_phonon_meV": 83}, "masses_of_one_band_and_valley_in_HSE06": {"electron": {"density_of_states": 1.8, "harmonic_mean": 1.8}, "hole": {"density_of_states": 2.5, "harmonic_mean": 1.7}}}, "notes_on_the_results": {"notes_with_values_in_HSE06_unless_they_name_another_method": ["The search for starts, in HSE06 or r²SCAN, met a state well under its own lowest Sr_Hf–Y_Hf(0), at this charge or another, in which the host had rearranged further or another defect had formed. That state wasn't taken as a start."]}, "run_times": ["HSE06 relaxation and search for lower electronic states in our DFT code, 3 runs (144 atoms): 28 to 40 s each on one H100.", "HSE06 in our DFT code: both charges' relaxations, the points of both curves, and the searches for lower electronic states (144 atoms): 233 s on one H100.", "HSE06 relaxation of the perfect supercell, and band edges in the primitive cell, in our DFT code (144 atoms): 24 s on one H200.", "HSE06 electron–phonon couplings with the band edges in our DFT code (144 atoms): 147 s on one H100.", "DD-r²SCAN in our DFT code: both charges' relaxations, the points of both curves, and the searches for lower electronic states (144 atoms): 382 s on one H100.", "DD-r²SCAN relaxation of the perfect supercell, and band edges in the primitive cell, in our DFT code (144 atoms): 24 s on one H200.", "HISS in our DFT code: both charges' relaxations, the points of both curves, and the searches for lower electronic states (144 atoms): 276 s on one H100.", "HISS relaxation of the perfect supercell, and band edges in the primitive cell, in our DFT code (144 atoms): 34 s on one H200.", "r²SCAN in our DFT code: both charges' relaxations, the points of both curves, and the searches for lower electronic states (144 atoms): 1,051 s on 32 vCPUs (AMD EPYC 9755).", "r²SCAN relaxation of the perfect supercell, and band edges in the primitive cell, in our DFT code (144 atoms): 17 s on 32 vCPUs (AMD EPYC)."]}